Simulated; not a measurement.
{"formula": "Y8SiSe3S3", "space_group": "R-3m", "property": "electric field gradients and quadrupole couplings", "method": {"name": "r²SCAN", "program": "dft", "known_error": "In our tests on 74 crystals, 83 quadrupole couplings of various elements lay typically 10% from the measured ones, and within 25% four times in five, though small ones can be far off."}, "notes": ["The gradients are for atoms at rest. Vzz is the tensor's principal value of largest size. A coupling is the size of eQVzz/h, for the isotope's tabulated quadrupole moment Q (Stone, IAEA, INDC(NDS)-0833, 2021). A site's number counts its element's sites in the structure's order."], "caution": "Some of these results are doubtful; see the notes after them.", "structure": {"cell": {"a": 7.955, "c": 19.773}, "sites": [["Y", "6c", 0, 0, 0.2574], ["Y", "18h", 0.1658, 0.8342, 0.5884], ["Si", "3a", 0, 0, 0], ["Se", "9d", 0.5, 0, 0.5], ["S", "9e", 0.5, 0, 0]], "relaxed_in": "r²SCAN", "starting_structure": "a calculated one from the Alexandria database"}, "values": {"sites": {"Y1": {"Vzz_1e21_V_per_m2": -0.26, "asymmetry": 0.0}, "Y2": {"Vzz_1e21_V_per_m2": -2.91, "asymmetry": 0.08}, "Si": {"Vzz_1e21_V_per_m2": -0.04}, "Se": {"Vzz_1e21_V_per_m2": -3.66, "asymmetry": 0.49}, "S": {"Vzz_1e21_V_per_m2": -1.17, "asymmetry": 0.56, "Vzz_axis": "at right angles to c", "isotope": "33S", "quadrupole_coupling_size_MHz": 1.96, "highest_NQR_line_MHz": 1.03}}}, "ground_state": {"method": "r²SCAN", "program": "dft", "energy_above_hull_meV_per_atom": 14, "magnetic_order": "none"}, "notes_on_the_results": {"notes": ["By Löwdin's projections, S's p orbital along the axis of Vzz holds 1.57 electrons, and the two across it 1.56 each on average. These counts move charge from anions to cations, so they compare only between sites with like neighbours, and to about 0.03 electron. In our tests an imbalance of under 0.2 electron followed the gradient poorly.", "At Y1, Y2, Si and Se, a coarser mesh of k-points may change the gradient by up to a quarter, or by 0.04 × 10²¹ V/m² where it is small.", "At Si the asymmetry comes out as 0.00. Only Vzz is given as a value, and it shows only that the gradient is near zero, since in a metal so small a one may be mostly the k-mesh's noise."]}, "run_times": {"this_property": ["r²SCAN single point with electric field gradients, 2 runs (15 atoms): 10 s (320 k-points) and 12 s (8×8×8 k-mesh) on 16 vCPUs (AMD EPYC).", "r²SCAN single point (15 atoms, 320 k-points): 12 s on 16 vCPUs (AMD EPYC).", "Together these used 9.1 vCPU-minutes."]}}